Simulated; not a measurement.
{"step": "CH2CH* + O* → C2H2* + OH*", "face": "Ni(111)", "about": "Part of a network of reactions for the thermal atomic layer deposition of Ni on itself. The slab was cut from the crystal at rev-vdW-DF2's lattice (a = 3.497 Å), and is 6.1 Å thick, with its lowest 50% of atoms held. It's a magnet in rev-vdW-DF2, with up to 0.7 μB on an atom, and the learned potentials that proposed its structures take no spin. In rev-vdW-DF2's tests of this slab with Cl, CO and an adatom, a finer k-mesh than the energies' moved an energy of adsorption by up to 0.01 eV (0.8%), a wider cell (where the site was the same) by 0.007 eV (0.4%), and more held layers by 0.01 eV (0.6%), where the percentages are of those energies' mean size. r²SCAN+rVV10 makes the clean slab a stronger magnet than rev-vdW-DF2 does (0.81 μB an atom against 0.65), and can stand apart on it: counted from CH₄ and H₂, it puts a C atom 0.48 eV higher, against at most 0.13 on the pure metals without spin.", "method": "Plane-wave PAW DFT in our DFT code. rev-vdW-DF2 made the structures and vibrations, from starts that learned potentials proposed, and r²SCAN+rVV10, optB88-vdW and RPBE are single points on those structures. optB88-vdW is close kin to rev-vdW-DF2, so their agreement shows little, and RPBE has no dispersion, so it binds large fragments too weakly. A star marks what is adsorbed. Each fragment is alone in its cell on a clean face, where a film that grows is crowded and rough. Energies are electronic, with no zero-point energy unless they say so. The slab is Ni64, with its lowest 32 atoms held, in a cell of 0.85 nm² by 22.5 Å, with a dipole correction. Its k-mesh is 2×2 shifted for structures and 3×3 shifted for energies, which are extrapolated from a Gaussian smearing of 0.2 eV. Each energy had a search for lower electronic states. rev-vdW-DF2's also tested for a magnet, and the other methods have spin only where it found one. Wavenumbers are with the slab held still, so by the reduced mass the stretch of a bond to one of its atoms is too low, by up to about half where that atom is much the lighter. Reactants and products are each at their lowest found, and apart, from runs that aren't among those timed here. Atoms count as bonded within 1.22 times the sum of their covalent radii plus 0.1 Å, and hollows of different stacking aren't told apart.", "search": "The learned potential PET-MAD began 18 scans and 40 guesses with the bonds half made, and refined the lowest, which it also tried at 24 other places. Another learned potential climbed from 32 copies of the lowest tops. DFT tried 3 of the lowest paths, and a lower one may exist. Moves between sites and conformers are taken to be faster than the step. One calculator jumped between all these structures, which is the likely cause of any warning on its trajectory's energy.", "known_errors": ["Against 15 barriers of small molecules on Ru, Rh, Ir and NiAl, derived from measurements (three are those of functionals that match molecular beams, one of them RPBE), the mean absolute error was 0.41 eV (46% of the mean size) in rev-vdW-DF2, 0.50 (55%) in r²SCAN+rVV10, 0.35 (39%) in optB88-vdW and 0.16 (18%) in RPBE. On average rev-vdW-DF2 put the 7 from the gas 0.56 eV (77%) too low, the 5 splittings on the surface 0.29 eV (31%) too low and the 3 recombinations 0.28 eV (22%) too high. In rev-vdW-DF2, 29 differences between them of over 0.2 eV (0.87 on average) were 58% off, and 86% had the right sign. So rev-vdW-DF2 missed our pass mark (0.2 eV and 25%, with differences under 50% off and 85% right in sign). RPBE met it. Trends between faces are barely tested. No measured case had a halogen, a precursor or a large ligand, or was on Mo or a silicide.", "A random 162 steps were searched again on PET-MAD alone, about three times as hard and from another seed. In rev-vdW-DF2 its top was over 0.1 eV lower (about 14% of a typical barrier) in 24, and that much higher in 11. Only 10 of the lower ones were converged saddles that lead to the products, and those were at most 0.5 eV lower.", "As a test of the program alone, VASP made r²SCAN+rVV10 single points on the same structures for 1099 steps of smaller fragments without spin. Its barriers differed from our DFT code's by a mean 0.004 eV (0.6% of their mean size), and by at most 0.03."], "outcome": "The top is a saddle that was converged on DFT's forces, with a negative curvature along its mode. DFT relaxations from its two sides gave the structures before and after it. Those could stop at 0.05 eV/Å, so either may be a shelf and no true minimum.", "top_above_the_reactants_eV": {"rev-vdW-DF2": 1.0, "r²SCAN+rVV10": 0.98, "optB88-vdW": 1.08, "RPBE": 1.1, "range": "0.12 eV, 12% of their mean size (0.10 eV without RPBE)"}, "reaction_energy_eV": {"rev-vdW-DF2": -0.46, "r²SCAN+rVV10": -0.62, "optB88-vdW": -0.4, "RPBE": -0.35, "range": "0.27 eV, 59% of their mean size (0.22 eV without RPBE)", "signs": "agree"}, "rates": {"about": "By transition-state theory, at kT/h over the highest in free energy of the top and the two sides, with no tunnelling, diffusion or count of equivalent paths. Where two fragments meet, a constant is per site, and is to be multiplied by both coverages. The adsorbate's atoms vibrate harmonically on a rigid slab, with imaginary modes and those under 50 cm⁻¹ raised to that, which understates the entropy of what is loosely bound.", "°C": [200, 300, 400], "forward": {"rev-vdW-DF2_zero_point_change_to_the_top_eV": -0.15, "rev-vdW-DF2_prefactor_over_the_top_at_300_°C_per_s": "1.0e+13", "log10_rate_constant_per_s": {"rev-vdW-DF2": [3.9, 5.6, 6.7], "r²SCAN+rVV10": [4.1, 5.7, 6.9], "optB88-vdW": [3.1, 4.9, 6.1], "RPBE": [2.9, 4.7, 6.0], "range": [1.2, 1.0, 0.9], "range_without_RPBE": [1.0, 0.8, 0.8]}}, "backward": {"rev-vdW-DF2_zero_point_change_to_the_top_eV": -0.14, "rev-vdW-DF2_prefactor_over_the_top_at_300_°C_per_s": "8.5e+12", "log10_rate_constant_per_s": {"rev-vdW-DF2": [-1.1, 1.4, 3.1], "r²SCAN+rVV10": [-2.7, 0.1, 2.0], "optB88-vdW": [-1.3, 1.2, 2.9], "RPBE": [-1.0, 1.5, 3.2], "range": [1.7, 1.4, 1.2], "range_without_RPBE": [1.6, 1.3, 1.1]}}}, "in_rev-vdW-DF2": {"apart": {"CH2CH*": "C to 3 Ni; H to 1 Ni; C to 1 Ni", "O*": "O to 3 Ni", "C2H2*": "C to 3 Ni (×2)", "OH*": "O to 3 Ni"}, "along_the_path": {"before": {"eV_against_the_top_on_the_structures_mesh": -0.97, "parting_C3–H4_Å": 1.09, "forming_H4–O6_Å": 2.71, "bonded": "C to 3 Ni; H to 1 Ni; C to 1 Ni; O to 3 Ni"}, "top": {"eV_against_the_top_on_the_structures_mesh": 0.0, "parting_C3–H4_Å": 1.41, "forming_H4–O6_Å": 1.31, "bonded": "C to 3 Ni; C to 2 Ni; H to 1 Ni; O to 3 Ni"}, "after": {"eV_against_the_top_on_the_structures_mesh": -1.26, "parting_C3–H4_Å": 3.95, "forming_H4–O6_Å": 0.97, "bonded": "C to 3 Ni (×2); O to 3 Ni"}}, "at_the_top": {"bonds_to_the_slab_Å": {"C1–Ni(s)": [1.92, 2.01, 2.12], "C3–Ni(s)": [2.01, 2.06], "H4–Ni(s)": [1.75], "O6–Ni(s)": [1.86, 1.9, 2.04]}, "own_bonds_Å": {"C1–H2": 1.1, "C1–C3": 1.41, "C3–H5": 1.1}, "bader_charge_e": -1.17, "bader_charges_e": {"C1": -0.36, "H2": 0.07, "C3": -0.37, "H4": 0.36, "H5": 0.07, "O6": -0.93}, "work_function_eV": {"clean": 5.33, "with_it": 4.93}, "d_band_centre_of_the_bonded_atoms_when_clean_eV": -1.46, "moment_of_the_cell_μB": {"clean": 41.45, "with_it": 40.4}, "largest_move_of_a_slab_atom_Å": 0.13, "wavenumbers_cm-1": "1541i 132 250 304 350 377 417 468 506 682 769 876 1021 1107 1147 1370 2923 2966", "structure_Å": "C1 0.00 0.00 1.43; H2 0.65 -0.36 2.25; C3 -1.38 0.24 1.65; H4 -1.80 1.58 1.68; H5 -1.89 -0.15 2.54; O6 -2.21 2.77 1.30; Ni(s) -1.10 -0.97 0.06; Ni(s) 1.37 -0.87 0.08; Ni(s) 0.25 1.29 0.03; Ni(s) -2.34 1.15 0.07; Ni(s) -3.56 3.39 0.11; Ni(s) -1.02 3.44 0.05"}}, "run_times": ["a search for a fragment's poses with the learned potential PET-MAD (69 atoms): 86 s on 16 vCPUs (AMD EPYC).", "a search for a step's saddles with the learned potential PET-MAD (70 atoms): 1,211 s on 16 vCPUs (AMD EPYC).", "rev-vdW-DF2 search for a saddle and its ends in our DFT code, with the learned potential PET-MAD choosing the steps, 2 runs (70 atoms): 716 to 2,184 s each on 16 vCPUs (AMD EPYC, Intel Xeon).", "rev-vdW-DF2 relaxation of a slab in our DFT code (64 atoms): 78 s on 16 vCPUs (AMD EPYC).", "rev-vdW-DF2 single point on a slab in our DFT code, with a search for lower electronic states, 3 runs (64 to 70 atoms): 145 to 168 s each on 16 vCPUs (AMD EPYC, Intel Xeon).", "r²SCAN+rVV10 single point on a slab in our DFT code, with a search for lower electronic states, 2 runs (64 to 70 atoms): 535 to 550 s each on 16 vCPUs (AMD EPYC, Intel Xeon).", "optB88-vdW single point on a slab in our DFT code, with a search for lower electronic states, 2 runs (64 to 70 atoms): 158 to 199 s each on 16 vCPUs (AMD EPYC).", "RPBE single point on a slab in our DFT code, with a search for lower electronic states, 2 runs (64 to 70 atoms): 179 to 316 s each on 16 vCPUs (Intel Xeon).", "searches for saddles and their ends with a learned potential, and not DFT (70 atoms): 7 s on one shared H100.", "rev-vdW-DF2 force constants of an adsorbate by finite differences in our DFT code (70 atoms): 574 s on 16 vCPUs (AMD EPYC)."]}